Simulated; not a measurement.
{"property": "capture of carriers at a defect's level", "host": "quartz-type GeO₂", "formula": "GeO2", "space_group": "P3_121", "defect": "N on a site of O", "symbol": "N_O", "level": "(0/-1)", "series": ["Capture at the levels of N_O in quartz-type GeO₂", "Capture at the (0/-1) level of N_O in quartz-type GeO₂, alone and with a neighbouring defect", "Capture at the (0/-1) level of defects on a site of O in quartz-type GeO₂", "Capture at the (0/-1) level of N on an anion's site, in several hosts"], "method": "Every value is calculated by DFT, and not measured, in our plane-wave PAW DFT code. Each is under its method's name: the screened hybrid HSE06; DD-r²SCAN, which is r²SCAN with a share of 1/ε∞ = 0.339 of unscreened exact exchange; the middle-range hybrid HISS; or plain r²SCAN, whose gap is too narrow. The cell has 126 sites, on r²SCAN's lattice, with one mean-value k-point and smooth cutoffs centred on 510 eV (HSE06 and HISS) and 540 eV (DD-r²SCAN and r²SCAN). Each charge's start came from a search of many sites, shapes and spins in r²SCAN and HSE06, on an earlier build. HSE06 relaxed those starts. To find two states that a downhill path joins, one charge's structure is then given the other charge and relaxed. Each method relaxed both states at those spins, and followed each along the line through the minima, with closed shells kept unpolarised. Lower electronic states were searched for at both minima's structures, and not at the other points. The points take a looser SCF tolerance than the default, which moved a test's energy by under 0.2 meV. Where the carrier leaves its orbital on the defect, the difference of the two curves is extended as a straight line. Levels have Kumagai and Oba's correction (Phys. Rev. B 89, 195205), and count from that method's own band edges. The ions beyond the cell are added, as a second vibration that a point charge displaces, to the relaxation energies, Huang–Rhys factors, light, barriers and cross-sections. Cross-sections follow Alkauskas, Yan and Van de Walle (Phys. Rev. B 90, 075202), on each method's anharmonic curves. All take HSE06's electron–phonon coupling with the bands within 26 meV of the edge, uncorrected for the cell's charge, and a point charge's Sommerfeld factor at HSE06's harmonic mean mass. That analysis is by our own code. There is no spin–orbit coupling, dispersion term, vibrational entropy or narrowing of the gap by vibrations.", "lab_check": {"result": "This kind missed most of the marks that were set before it was compared with measurements. Only its levels passed. The figures are HSE06's, mostly for Si, Ge and GaN, and no gate oxide or silicon nitride was checked.", "levels": "Passed in HSE06 and DD-r²SCAN, and missed in the other two. 55 of 57 were found, and missed by 0.13 eV on average (10% of the gap), and by up to 0.67. DD-r²SCAN's missed by 0.13, HISS's by 0.18 and r²SCAN's by 0.28. Differences within a host missed by 0.14 eV, which is 90% of their mean size, though those over 0.2 eV had the right sign in 93% of pairs. The only three in oxides (Ga₂O₃ and ZnO) were all about 0.4 eV too shallow (34 to 71% of their depth). HSE06's gaps of GaN and AlN are 8% too narrow, and the other hybrids' 5 to 16% too wide. Oxides' gaps may be further off.", "relaxation_energies": "Missed. 20 were too large by 0.17 eV on average (53% of the measured mean), as an offset and not a factor, and the other hybrids' were larger still. In GaN about 0.07 eV of that comes from how the measured ones are defined. Changes within a host were good to 28%, and those over 0.1 eV had the right sign in 96% of pairs. Ten phonon energies were 37% too low, largely as they leave out the ions beyond the cell.", "light": "Missed. All 16 energies were too low, by 0.45 eV on average (17%; DD-r²SCAN's missed by 12% and HISS's by 11%) and by up to 1.3 in ZnO, though changes over 0.2 eV within a host all had the right sign. Ten widths in GaN were within 11% on average, but their order was unreliable.", "cross_sections": "Missed badly. 30 of 44 got a value. The 16 that release under three times their relaxation energy were off by a median factor of 10, and by up to 10⁵. The other 14 were off by a median factor of about 6,000, and by up to 10¹⁰ or more, nearly all too low, as were all 7 at attractive centres.", "barriers": "Missed. The cross-sections' own had a value for only 11, which missed by 0.02 eV on average, or as much as their size. Of the 16 classical barriers on the curves, 8 were under 0.1 eV, and the rest were 0.12 to 2.3 eV. So a high barrier or a small cross-section here doesn't show that the real capture is slow."}, "known_error": "A random sample, of 69 levels of 25 defects, was repeated in HSE06 in a cell about twice as large, at one k-point. In gaps over 2 eV the levels moved by 0.3% of the gap on average, the relaxation energies by 1.5% of their mean and the barriers by 5% of theirs. In narrower gaps those were 1.3%, 7% and 27%, the last mostly in a few cases. Cross-sections typically moved under twofold, but at worst by over 10⁵ (in Ge). By the later, fuller set of those repeats, about one in nine distances between the minima, and one in seven Huang–Rhys factors, moved by 10% or more. Searching 26 crossings in all coordinates changed their barriers by about 20% of their mean, and lowered 5 by over 0.1 eV. In a small cell, VASP's HSE06 repeated 172 sums of the two relaxation energies to 0.3% of their mean in the wider gaps, and to 0.5% in the narrower. In one more it ended in another electronic state, and was 55% higher. A barrier that rests on an extended curve is rough. Searching 61 defects again, with three times the random moves, found a lower state at 7 of their 183 stable charges (4%).", "definitions": "Q is the mass-weighted distance along the straight line from the higher charge's minimum (x = 0) to the lower's (x = 1). A charge's relaxation energy is its energy at the other's structure above its own minimum. Its phonon energy is from the cell's curvature along Q about that minimum, and its Huang–Rhys factor counts the phonons in its relaxation. A barrier on the curves is the least classical energy at which the two states meet, with the carrier at its band's edge. Tunnelling or a crossing off the line can make a real activation energy far lower, and a repulsive centre's field adds to it. Marcus's is (released − λ)²/4λ, for the mean relaxation energy λ, where the two are within twofold. A capture is inverted if it releases more than the final charge's relaxation energy. Light's energies are vertical ones, between the level and that band's edge. They're given where they lie in the gap and both charges keep the carrier on the defect, and don't show that it glows. A width is at half height, for a Gaussian. It takes one vibration along the line for all those in the cell, and so is narrower than they would give wherever soft and stiff ones both take part. A cross-section is for direct capture by many phonons alone, into one final structure, and is the coefficient over √(3kT/m), with the density-of-states mass. It leaves out capture through excited or hydrogen-like states, other vibrations, Auger capture and light, so a real one can be far larger. The carrier is taken to be in its band, though many oxides trap holes by themselves. A host's atom between the sites, with an empty site beside it, has sometimes just swung aside by about 1 Å, with its bonds whole. A small v is a vacancy.", "band_gap_eV": {"HSE06": 5.58, "DD-r²SCAN": 7.82, "HISS": 6.91, "r²SCAN": 4.22}, "level_above_valence_band_eV": {"HSE06": 3.53, "DD-r²SCAN": 4.94, "HISS": 4.37, "r²SCAN": 2.62}, "distance_between_the_minima_u½Å": {"HSE06": 2.64, "DD-r²SCAN": 2.62, "HISS": 2.63, "r²SCAN": 2.6}, "longest_move_of_an_atom_Å": {"HSE06": 0.17, "DD-r²SCAN": 0.17, "HISS": 0.17, "r²SCAN": 0.16}, "part_of_each_relaxation_energy_from_ions_beyond_the_cell_eV": 0.29, "states": [{"charge": 0, "net_spin_μB": 1, "structure_in_HSE06": "One N lies on a 2-fold site of O, with 2 Ge at 1.82 to 1.83 Å.", "relaxation_energy_eV": {"HSE06": 1.13, "DD-r²SCAN": 1.19, "HISS": 1.2, "r²SCAN": 1.05}, "phonon_energy_meV": {"HSE06": 31, "DD-r²SCAN": 32, "HISS": 32, "r²SCAN": 30}, "Huang_Rhys_factor": {"HSE06": 30.0, "DD-r²SCAN": 31.0, "HISS": 32.0, "r²SCAN": 29.0}}, {"charge": -1, "net_spin_μB": 0, "structure_in_HSE06": "One N lies on a 2-fold site of O, with 2 Ge at 1.74 Å.", "relaxation_energy_eV": {"HSE06": 1.16, "DD-r²SCAN": 1.22, "HISS": 1.22, "r²SCAN": 1.09}, "phonon_energy_meV": {"HSE06": 33, "DD-r²SCAN": 35, "HISS": 35, "r²SCAN": 33}, "Huang_Rhys_factor": {"HSE06": 29.0, "DD-r²SCAN": 30.0, "HISS": 30.0, "r²SCAN": 28.0}}], "electron_capture": {"reaction": "N_O(0) + e⁻ → N_O(-1)", "centre": "neutral", "energy_released_eV": {"HSE06": 2.05, "DD-r²SCAN": 2.88, "HISS": 2.55, "r²SCAN": 1.59}, "barrier_on_the_curves_eV": {"r²SCAN": 0.06}, "Marcus's_barrier_eV": {"HSE06": 0.18, "DD-r²SCAN": 0.58, "HISS": 0.37, "r²SCAN": 0.06}, "emitted_light_eV": {"HSE06": 0.89, "DD-r²SCAN": 1.66, "HISS": 1.32, "r²SCAN": 0.5}, "its_width_at_0_K_eV": {"HSE06": 0.54, "DD-r²SCAN": 0.56, "HISS": 0.56}, "absorbed_light_that_frees_the_carrier_eV": {"HSE06": 3.18, "DD-r²SCAN": 4.08, "HISS": 3.74, "r²SCAN": 2.65}, "doubts_on_the_cross_section": "The coupling along the line is very weak, as it is where symmetry forbids it, so other vibrations, or a band just past the edge, may carry the capture.", "direct_multiphonon_cross_section_at_300_K_cm²": {"HSE06": 3.7e-19, "DD-r²SCAN": 5.9e-23, "HISS": 5.4e-21, "r²SCAN": 5.9e-18}, "its_range_among_the_hybrids_in_decades": 3.8, "in_HSE06": {"coupling_eV_per_u½Å": 0.0016, "coupling_taken_at": "N_O(-1)", "Sommerfeld_factor_at_300_K": 1.0, "coefficient_at_300_K_cm³_per_s": 6.7e-12, "cross_section_cm²": {"150 K": 1.8e-19, "450 K": 7.3e-19}, "its_activation_energy_near_300_K_eV": 0.04}}, "hole_capture": {"reaction": "N_O(-1) + h⁺ → N_O(0)", "centre": "attractive", "energy_released_eV": {"HSE06": 3.53, "DD-r²SCAN": 4.94, "HISS": 4.37, "r²SCAN": 2.62}, "barrier_rests_on_an_extended_curve_in": "r²SCAN", "barrier_on_the_curves_eV": {"DD-r²SCAN": "over 2.5"}, "Marcus's_barrier_eV": {"HSE06": 1.25, "DD-r²SCAN": "over 2.5", "HISS": 2.06, "r²SCAN": 0.56}, "emitted_light_eV": {"HSE06": 2.41, "DD-r²SCAN": 3.75, "HISS": 3.17, "r²SCAN": 1.57}, "its_width_at_0_K_eV": {"HSE06": 0.54, "DD-r²SCAN": 0.56, "HISS": 0.56, "r²SCAN": 0.52}, "absorbed_light_that_frees_the_carrier_eV": {"HSE06": 4.69, "DD-r²SCAN": 6.16, "HISS": 5.59, "r²SCAN": 3.71}, "doubts_on_the_cross_section": "In HSE06 the capture releases over three times its relaxation energy, where one vibration gives far too little, and other routes usually take over. An attractive centre often captures much faster through its hydrogen-like states.", "direct_multiphonon_cross_section_at_300_K_cm²": {"HSE06": "under 1e-24", "DD-r²SCAN": "under 1e-24", "HISS": "under 1e-24", "r²SCAN": 3e-19}, "in_HSE06": {"coupling_eV_per_u½Å": 0.0092, "coupling_taken_at": "N_O(0)", "Sommerfeld_factor_at_300_K": 57.0}}, "agreement_between_methods": {"the_level_lies": {"in the gap's upper half": "HSE06, DD-r²SCAN, HISS and r²SCAN"}, "the_lower_barrier_on_the_curves_is": {"the electron's": "HSE06, DD-r²SCAN, HISS and r²SCAN"}, "the_electron's_capture_is": {"inverted": "HSE06, DD-r²SCAN, HISS and r²SCAN"}, "the_hole's_capture_is": {"inverted": "HSE06, DD-r²SCAN, HISS and r²SCAN"}, "range_of_λ_among_the_hybrids_as_percent_of_its_mean": 6}, "atoms_in_HSE06": {"orbital_that_takes_the_carrier": "By Löwdin's projections at x = 0.5 and one k-point, which can make like atoms differ, it has 81% on N1 (mostly p), and 0% on the half of the atoms that is furthest from the defect.", "bonds_and_near_distances_that_change_most_Å_from_0_to_-1": ["Ge2–N1 1.830 → 1.738", "Ge1–N1 1.825 → 1.736", "Ge1–O4 1.745 → 1.789", "Ge2–O2 1.746 → 1.785", "O1–Ge2 1.743 → 1.781", "Ge1–O3 1.747 → 1.784"], "columns": "atom | place at x = 0, in Å from the defect's middle | move to x = 1, in Å | moments at x = 0 and 1, in μB | Bader charges likewise", "nearest_atoms": ["N1 | 0.00 0.00 0.00 | 0.10 0.00 -0.08 | 0.81 0.00 | -1.09 -1.59", "Ge1 | -1.72 0.35 -0.49 | 0.16 -0.05 0.02 | 0.05 0.00 | 2.49 2.44", "Ge2 | 0.83 0.80 1.42 | -0.04 -0.06 -0.09 | 0.05 0.00 | 2.49 2.43", "O1 | 2.47 1.05 0.90 | 0.04 -0.05 0.09 | 0.01 0.00 | -1.29 -1.30", "O2 | 0.68 -0.27 2.80 | 0.03 0.08 0.05 | 0.02 0.00 | -1.29 -1.30", "O3 | -2.57 1.02 0.88 | 0.05 -0.01 -0.02 | 0.01 0.00 | -1.30 -1.31", "O4 | -1.84 1.43 -1.87 | -0.04 -0.03 0.01 | 0.02 0.00 | -1.29 -1.30"]}, "curves_in_HSE06": {"columns": "x | Q in u½Å | the cell's energy in eV above its own minimum, of N_O(0) | of N_O(-1). Brackets mark a point that the curve leaves out, as one charge's electrons are changing their state there or before it, and a dash one that wasn't obtained.", "points": ["-1.94 | -5.11 | 2.586 | (5.946)", "-1.40 | -3.68 | 1.386 | 4.270", "-0.89 | -2.36 | 0.587 | 2.834", "-0.42 | -1.10 | 0.133 | 1.668", "0.00 | 0.00 | 0.000 | 0.862", "0.25 | 0.66 | 0.050 | 0.496", "0.50 | 1.32 | 0.202 | 0.225", "0.75 | 1.98 | 0.461 | 0.057", "1.00 | 2.64 | 0.832 | 0.000", "1.39 | 3.67 | 1.645 | 0.148", "1.79 | 4.71 | 2.747 | 0.609", "2.18 | 5.76 | 4.126 | 1.407", "2.59 | 6.84 | (5.679) | 2.606"]}, "host_crystal": {"primitive_cell_Å": ["4.9873 0.0000 0.0000", "-2.4936 4.3191 0.0000", "0.0000 0.0000 5.6746"], "supercell_matrix": [[0, 1, -2], [2, -1, 0], [-3, -2, 0]], "nearest_image_Å": 12.4, "means_over_directions_in_r²SCAN": {"optical_permittivity": 2.95, "static_permittivity": 5.92, "mean_longitudinal_optical_phonon_meV": 88}, "masses_of_one_band_and_valley_in_HSE06": {"electron": {"density_of_states": 0.41, "harmonic_mean": 0.41}, "hole": {"density_of_states": 10.0, "harmonic_mean": 4.3}}}, "run_times": ["HSE06 relaxation and search for lower electronic states in our DFT code, 3 runs (126 atoms): 18 to 24 s each on one H100.", "HSE06 in our DFT code: both charges' relaxations, the points of both curves, and the searches for lower electronic states (126 atoms): 158 s on one H100.", "HSE06 relaxation of the perfect supercell, and band edges in the primitive cell, in our DFT code (126 atoms): 12 s on one H100.", "HSE06 electron–phonon couplings with the band edges in our DFT code (126 atoms): 107 s on one H100.", "DD-r²SCAN in our DFT code: both charges' relaxations, the points of both curves, and the searches for lower electronic states (126 atoms): 223 s on one H100.", "DD-r²SCAN relaxation of the perfect supercell, and band edges in the primitive cell, in our DFT code (126 atoms): 15 s on one H100.", "HISS in our DFT code: both charges' relaxations, the points of both curves, and the searches for lower electronic states (126 atoms): 208 s on one H100.", "HISS relaxation of the perfect supercell, and band edges in the primitive cell, in our DFT code (126 atoms): 29 s on one H100.", "r²SCAN in our DFT code: both charges' relaxations, the points of both curves, and the searches for lower electronic states (126 atoms): 667 s on 32 vCPUs (AMD EPYC 9755).", "r²SCAN relaxation of the perfect supercell, and band edges in the primitive cell, in our DFT code (126 atoms): 13 s on 32 vCPUs (AMD EPYC)."]}